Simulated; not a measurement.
{"material": "amorphous Fe₇₆B₂₄", "nominal_atomic_percent": {"B": 24.0, "Fe": 76.0}, "how_its_cells_were_made": "The learned potential PET-OMat-S 1.0 cooled 4 melts of about 100 atoms (starting temperature 2300 to 2600 K) at 63 to 71 K/ps, with its pressure corrected to DFT's, to 45% of their starting temperature, and then to 300 K in a few ps. VASP, in r²SCAN at one k-point, with collinear spin from a ferromagnetic start, then relaxed each glass's atoms and volume at 0 K. So fast a quench leaves more disorder than a real glass has, and the composition may really crystallise or unmix.", "cell": "Number 3 of 4. One cell's values scatter about the glass's.", "atoms_in_the_cell": {"B": 24, "Fe": 76}, "structure": {"method": "A learned potential's quench, relaxed in r²SCAN by VASP.", "cubic_cell_side_angstrom": 10.096, "positions_angstrom": {"B": [[0.12, 3.68, 9.24], [2.39, 4.82, 8.12], [1.37, 10.02, 7.98], [5.18, 6.27, 8.34], [4.32, 5.17, 1.27], [1.94, 7.84, 5.93], [4.01, 6.97, 3.73], [4.75, 0.37, 7.6], [8.1, 3.44, 1.31], [8.62, 1.23, 8.68], [9.85, 7.91, 3.37], [3.67, 2.78, 2.57], [4.59, 0.21, 1.27], [7.03, 10.06, 5.31], [1.96, 0.47, 4.16], [7.96, 4.82, 7.31], [5.22, 2.96, 9.82], [4.33, 3.21, 5.82], [2.8, 10.03, 1.23], [9.18, 6.26, 0.19], [7.47, 9.69, 2.1], [4.87, 4.2, 2.59], [7.77, 8.46, 8.52], [1.35, 5.15, 2.85]], "Fe": [[5.82, 8.09, 4.07], [0.94, 4.62, 4.91], [3.11, 9.08, 7.18], [8.05, 2.72, 7.3], [9.48, 9.62, 8.02], [7.78, 2.08, 4.56], [5.32, 9.23, 6.06], [4.24, 4.94, 6.95], [8.31, 9.33, 3.94], [9.55, 2.14, 0.37], [7.85, 8.4, 6.33], [1.0, 7.96, 7.77], [3.25, 4.81, 4.11], [2.85, 6.45, 1.9], [2.0, 3.25, 9.38], [5.79, 6.42, 2.27], [8.05, 1.53, 2.22], [2.56, 4.06, 1.6], [8.1, 7.74, 1.98], [8.55, 4.57, 5.31], [5.99, 8.82, 1.0], [1.6, 9.13, 2.66], [3.98, 8.51, 2.25], [10.05, 1.07, 3.76], [8.14, 5.44, 1.71], [5.88, 0.3, 3.52], [9.58, 8.17, 9.82], [4.05, 7.06, 5.85], [2.09, 2.59, 4.15], [5.95, 1.56, 6.0], [7.23, 2.4, 9.7], [0.36, 1.89, 8.03], [1.51, 1.68, 1.92], [5.06, 2.72, 4.05], [3.5, 1.85, 0.48], [3.28, 8.97, 4.61], [9.68, 9.67, 1.71], [7.86, 9.95, 10.09], [5.48, 5.49, 4.5], [8.88, 0.62, 6.06], [6.98, 0.3, 7.78], [9.65, 3.38, 3.11], [3.6, 0.84, 2.98], [2.32, 3.23, 6.64], [1.98, 5.87, 6.48], [6.38, 3.91, 6.06], [5.73, 2.12, 1.71], [2.0, 8.11, 0.33], [5.62, 8.35, 8.27], [7.05, 4.01, 3.23], [1.34, 0.8, 6.11], [3.15, 6.87, 8.35], [3.67, 1.13, 5.66], [6.56, 6.42, 6.66], [8.47, 4.53, 9.44], [6.19, 4.45, 0.79], [5.46, 0.84, 9.55], [6.29, 4.54, 8.5], [3.76, 9.35, 9.57], [9.9, 6.89, 5.77], [4.8, 2.59, 7.85], [3.99, 4.62, 9.44], [9.61, 5.81, 3.46], [10.02, 2.67, 5.64], [0.48, 9.06, 4.92], [7.07, 6.85, 9.85], [0.26, 4.48, 1.09], [0.96, 5.9, 9.3], [7.65, 6.69, 4.27], [2.87, 1.23, 8.21], [0.47, 6.93, 1.67], [4.57, 6.94, 0.19], [0.07, 4.49, 7.37], [1.78, 6.96, 4.05], [8.76, 6.65, 7.96], [1.14, 0.29, 10.0]]}}, "density": {"method": "The volume that VASP's r²SCAN gave after the learned potential's quench.", "known_error": "Against 31 measured amorphous metals it was 3% high on average, and its root-mean-square error in a change was 9%.", "g_per_cm3": 7.27}}